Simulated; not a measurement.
{"formula": "Ba3La4O9", "space_group": "R3", "property": "surface energy and band edges", "of": {"face": "(1 0 -1 1)", "terminations": ["O, with BaO at 0.30 Å and La at 0.99 Å beneath it as cut", "O, with BaO at 0.22 Å beneath it as cut"]}, "method": {"name": "r²SCAN on a slab", "program": "dft"}, "notes": ["Those differ slightly, which adds to the error of any difference between the runs, and can by itself fail a check.", "The cut breaks 10.2 La–O (2.37 to 2.72 Å) and 6.8 Ba–O (2.66 to 2.92 Å) bonds per nm², for the two new faces together.", "The slab's two sides differ, so its energy and stress are their means, and any pair of numbers is in the order of the terminations.", "The slab is bare and stoichiometric. A learned potential (PET-OMat) chose its cut.", "The remaining notes are on the crystal's structure and ground state.", "The gap in r²SCAN is typically 20 to 30% too narrow, by our tests."], "caution": "Some of these results are doubtful; see the notes after them.", "structure": {"cell": {"a": 6.364, "c": 27.08}, "sites": [["Ba", "3a", 0, 0, 0], ["Ba", "3a", 0, 0, 0.1722], ["Ba", "3a", 0, 0, 0.5729], ["La", "3a", 0, 0, 0.305], ["La", "3a", 0, 0, 0.4324], ["La", "3a", 0, 0, 0.7401], ["La", "3a", 0, 0, 0.8691], ["O", "9b", 0.0183, 0.6154, 0.0333], ["O", "9b", 0.0732, 0.3376, 0.92], ["O", "9b", 0.0776, 0.7357, 0.4791]], "relaxed_in": "r²SCAN", "starting_structure": "a calculated one from the Alexandria database", "slab": {"atoms": 48, "thickness_A": 16.2, "surface_cell": {"a": 6.36, "b": 9.75, "gamma": 109.1}}}, "values": {"mean_surface_energy_J_per_m2": null, "ionisation_energy_eV": null, "electron_affinity_eV": null}, "ground_state": {"method": "r²SCAN", "program": "dft", "energy_above_hull_meV_per_atom": 55, "magnetic_order": "none"}, "notes_on_the_results": {"notes": ["As cut, the slab has an electric field inside, from a polar cut or from charge that passes between its sides, and it wasn't relaxed. Another termination of this face needn't have one. Such a field tilts a slab's levels, and makes its energy depend on its thickness. So its figures are unreliable, and none is given as a value."], "on_the_method": {"known_error": "None applies, since it gives no value."}}, "run_times": {"this_property": ["The learned potential PET-OMat, first guess at the structure, which DFT may not use (16 atoms): 8 s on 4 vCPUs (Intel Xeon).", "The learned potential PET-OMat, screening and relaxations of candidate slabs, 6 runs (at most 128 atoms): from 1.7 min (1 face) to 11 min (15 faces) on 16 vCPUs (AMD EPYC), summing to 26 min.", "r²SCAN single point, 2 runs (48 atoms, cell with vacuum): 77 s (16 k-points) and 3.3 min (81 k-points) on 16 vCPUs (AMD EPYC).", "r²SCAN single point, 4 runs (16 atoms): from 25 s (48 k-points) to 35 s (60 k-points) on 4 vCPUs (AMD EPYC), summing to 1.9 min.", "r²SCAN single point, 20 runs: from 20 s (32 atoms, 30 k-points) to 8.6 min (96 atoms, 30 k-points, cell with vacuum) on 16 vCPUs (AMD EPYC), summing to 54 min.", "r²SCAN single point, 3 runs (cell with vacuum): from 7.2 min (128 atoms, 27 k-points) to 8.7 min (160 atoms, 25 k-points) on 32 vCPUs (AMD EPYC), summing to 24 min.", "r²SCAN single point (16 atoms, 648 k-points): 53 s on 16 vCPUs (AMD EPYC).", "r²SCAN single point, 3 runs: from 12 s (16 atoms, 44 k-points) to 70 s (32 atoms, 28 k-points) on 4 vCPUs, summing to 1.9 min.", "r²SCAN single point with band energies (16 atoms, 25 k-points, bands at 1 k-point): 10 s on 4 vCPUs (AMD EPYC).", "HSE06 single point with band energies (16 atoms, 25 k-points, bands at 2 k-points): 17 s on 16 vCPUs (AMD EPYC).", "Together these used 36 vCPU-hours.", "These runs were for 11 cuts of its faces together."]}}